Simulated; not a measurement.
{"formula": "LiSH", "space_group": "Ama2", "property": "spin–orbit splittings at the band edges", "method": {"name": "r²SCAN with spin–orbit coupling", "program": "dft", "known_error": "In our tests on 11 semiconductors with no atom heavier than tellurium, r²SCAN's split-off energies were typically 5% under the measured ones (in Carrier and Wei, arXiv:cond-mat/0403409), while its gaps are usually too narrow, and its spin splittings have had only one test against measurement (Sakano et al., arXiv:1205.3005)."}, "notes": ["The bands, and so the gap, were made self-consistent with spin–orbit coupling, with no atom moved.", "The remaining notes are on the crystal's structure and ground state.", "The gap in r²SCAN is typically 20 to 30% too narrow, by our tests."], "values": {"r²SCAN_gap_without_the_coupling_eV": 3.95, "r²SCAN_gap_with_the_coupling_eV": 3.95, "valence_top_at": "Γ", "conduction_bottom_at": "Γ", "valence_spin_splitting_meV": 0, "valence_spin_splitting_coefficient_α_eV_Å": "under 0.05", "conduction_spin_splitting_meV": 0, "conduction_spin_splitting_coefficient_α_eV_Å": "under 0.05"}, "structure": {"cell": {"a": 6.114, "b": 5.604, "c": 5.508}, "sites": [["Li", "4a", 0, 0, 0], ["H", "4b", 0.25, 0.0712, 0.4415], ["S", "4b", 0.25, 0.2368, 0.265]], "relaxed_in": "r²SCAN", "starting_structure": "a calculated one from the Alexandria database"}, "ground_state": {"method": "r²SCAN", "program": "dft", "energy_above_hull_meV_per_atom": 0, "magnetic_order": "none"}, "notes_on_the_results": {"notes": ["Without the coupling, neither edge is a threefold level that lies clear of the other bands, so no split-off energy is given.", "Spins at the valence edge: the band's two branches lie within 1 meV of each other. Near Γ they have no splitting that is linear in k, or one with a coefficient under 0.05 eV Å.", "Spins at the conduction edge: the band's two branches lie within 1 meV of each other. Near Γ they have no splitting that is linear in k, or one with a coefficient under 0.05 eV Å. The fit gives about 0.023, which is too small to be resolved here."]}, "run_times": {"this_property": ["r²SCAN+SOC single point with band energies (6 atoms, 96 k-points, with a search for the band edges over many further k-points): 6 s on 16 vCPUs (AMD EPYC)."]}}